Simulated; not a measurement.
{"formula": "Y2SiO5", "space_group": "C2/c", "property": "spin–orbit splittings at the band edges", "method": {"name": "r²SCAN with spin–orbit coupling", "program": "dft", "known_error": "In our tests on 11 semiconductors with no atom heavier than tellurium, r²SCAN's split-off energies were typically 5% under the measured ones (in Carrier and Wei, arXiv:cond-mat/0403409), while its gaps are usually too narrow, and its spin splittings have had only one test against measurement (Sakano et al., arXiv:1205.3005)."}, "notes": ["The bands, and so the gap, were made self-consistent with spin–orbit coupling, with no atom moved.", "The crystal has an inversion, which with time reversal keeps every level twofold, so no band's spins are split.", "The remaining notes are on the crystal's structure and ground state.", "The gap in r²SCAN is typically 20 to 30% too narrow, by our tests."], "values": {"r²SCAN_gap_without_the_coupling_eV": 5.46, "r²SCAN_gap_with_the_coupling_eV": 5.46, "valence_top_at": "Γ", "conduction_bottom_at": "Γ", "valence_spin_splitting_meV": 0, "valence_spin_splitting_coefficient_α_eV_Å": 0, "conduction_spin_splitting_meV": 0, "conduction_spin_splitting_coefficient_α_eV_Å": 0}, "measured": ["Measured: optical gap 6.69 eV (8 K)."], "structure": {"cell": {"a": 14.434, "b": 6.736, "c": 10.424, "beta": 122.21}, "sites": [["Y", "8f", 0.0366, 0.2446, 0.4652], ["Y", "8f", 0.1415, 0.1237, 0.8351], ["Si", "8f", 0.1814, 0.4094, 0.3076], ["O", "8f", 0.0179, 0.0955, 0.8976], ["O", "8f", 0.0896, 0.4984, 0.1419], ["O", "8f", 0.1191, 0.2131, 0.3203], ["O", "8f", 0.2037, 0.1465, 0.6752], ["O", "8f", 0.2005, 0.4322, 0.9375]], "relaxed_in": "r²SCAN", "starting_structure": "a measured one from the Crystallography Open Database"}, "ground_state": {"method": "r²SCAN", "program": "dft", "energy_above_hull_meV_per_atom": 0, "magnetic_order": "none"}, "notes_on_the_results": {"notes": ["Without the coupling, neither edge is a threefold level that lies clear of the other bands, so no split-off energy is given."]}, "run_times": {"this_property": ["r²SCAN+SOC single point with band energies (32 atoms, 30 k-points, with a search for the band edges): 17 min on 16 vCPUs (AMD EPYC)."]}}